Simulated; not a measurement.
{"formula": "Hg3PI3", "space_group": "Pm", "property": "band gap", "method": {"name": "HSE06, without phonons or spin–orbit coupling, but for the values that name the coupling", "program": "dft", "known_error": "In our tests on 150 semiconductors to which it gave 1 to 4 eV, HSE06 missed the measured gap by 0.3 eV on average, and was up to about 1 eV too narrow in ionic ones."}, "notes": ["The change that spin–orbit coupling makes to the gap is from HSE06 made self-consistent with it.", "In our tests on 16 gaps under 4 eV, HSE06 with the coupling was 0.2 eV narrower than measured on average, and it can be 1 eV narrower in an ionic crystal."], "caution": "The crystal's structure or ground state is in some doubt; see the notes after the results.", "values": {"band_gap_eV": 1.62, "gap_type": "direct", "valence_top_at": "Γ", "conduction_bottom_at": "Γ", "least_direct_gap_eV": 1.62, "band_gap_with_spin_orbit_eV": 1.45, "least_direct_gap_with_spin_orbit_eV": 1.45}, "structure": {"cell": {"a": 7.391, "b": 4.534, "c": 7.206, "beta": 79.58}, "sites": [["Hg", "1a", 0, 0, 0], ["Hg", "1a", 0.5176, 0, 0.8834], ["Hg", "1b", 0.2249, 0.5, 0.6028], ["P", "1a", 0.2489, 0, 0.7306], ["I", "1a", 0.6607, 0, 0.221], ["I", "1b", 0.1922, 0.5, 0.2073], ["I", "1b", 0.7623, 0.5, 0.6959]], "relaxed_in": "r²SCAN+rVV10", "starting_structure": "a calculated one, made by putting other elements into a structure from the Materials Project or the Crystallography Open Database and relaxing it with the learned potential PET-OMat"}, "ground_state": {"method": "r²SCAN+rVV10", "program": "dft", "energy_above_hull_meV_per_atom": 47, "band_gap_eV": 1.13, "band_gap_with_spin_orbit_eV": 1.01, "magnetic_order": "none"}, "notes_on_the_results": {"notes": ["The remaining notes are on the crystal's structure and ground state.", "The crystal's relaxation moved far from the starting structure."]}, "run_times": {"this_property": ["HSE06 single point (7 atoms, 64 k-points): 16 s on 16 vCPUs (AMD EPYC).", "HSE06 single point with band energies (7 atoms, 18 k-points, bands at 1 k-point): 14 s on 16 vCPUs (Intel Xeon).", "HSE06+SOC single point with band energies (7 atoms, 18 k-points, bands at 1 k-point): 2.2 min on 16 vCPUs (Intel Xeon).", "Together these used 43 vCPU-minutes."]}}